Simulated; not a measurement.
{"formula": "CaCoF5", "space_group": "P2_1/c", "property": "effective masses", "method": {"name": "r²SCAN+U without spin–orbit coupling or phonons, as the bare bands' conductivity masses, averaged over each edge's carriers at 300 K", "program": "The DFT code and BoltzTraP2 26.3.1"}, "notes": ["A carrier's mass is the harmonic mean over directions.", "The distance to the next band is the least at one k-point, among the states within 0.1 eV of the edge.", "The moments are held in their order, which a real crystal may have lost at 300 K. Another order, even of nearly the same energy, can halve or double a heavy mass.", "Values are capped at 50 mₑ. A heavier mass is only rough, and the interpolation's noise can make it far too light.", "These masses can depend strongly on the U, and with the same U two codes differed by a quarter in one of our tests. Real carriers in such a crystal may hop as small polarons, which are left out.", "Coordinates of k are in the reciprocal axes of the conventional cell.", "The remaining notes are on the crystal's structure and ground state.", "In our tests on five chlorides and bromides, the gap in r²SCAN with a U was up to 1.5 eV too narrow. We have tested no fluoride, whose gap may be several eV too narrow.", "r²SCAN+U can choose the wrong magnetic order, or give one to a crystal that really has none."], "caution": "Some of these results are doubtful; see the notes after them.", "structure": {"cell": {"a": 5.488, "b": 9.962, "c": 7.569, "beta": 109.88}, "sites": [["Ca", "4e", 0.0322, 0.0212, 0.2576], ["Co", "4e", 0.3911, 0.2467, 0.5993], ["F", "4e", 0.1016, 0.1215, 0.555], ["F", "4e", 0.143, 0.114, 0.0034], ["F", "4e", 0.326, 0.64, 0.3606], ["F", "4e", 0.3474, 0.2001, 0.3376], ["F", "4e", 0.3876, 0.6049, 0.8086]], "relaxed_in": "r²SCAN+U (U = 2.3 eV on Co)", "starting_structure": "a calculated one from the Alexandria database"}, "values": {"electron_mass_mₑ": "over 50", "electron_masses_by_direction_mₑ": {"at 13° from [10−1]": "over 50", "at 6° from [101]": "over 50", "along b": "over 50"}, "electron_density_of_states_mass_mₑ": 31, "effective_density_of_conduction_states_at_300_K_per_cm3": 4.2e+21, "conduction_bottom_at": "zone-boundary point k = (0, 0, 0.5)", "distance_to_the_next_conduction_band_of_its_spin_eV": 0.0, "hole_mass_mₑ": 30, "hole_masses_by_direction_mₑ": {"along b": 24, "at 19° from [101]": 27, "along [10−1]": 49}, "hole_density_of_states_mass_mₑ": 18, "effective_density_of_valence_states_at_300_K_per_cm3": 1.9e+21, "valence_top_at": "Γ", "distance_to_the_next_valence_band_of_its_spin_eV": 0.0}, "ground_state": {"method": "r²SCAN+U", "program": "dft", "energy_above_hull_meV_per_atom": 14, "magnetic_order": "antiferromagnetic"}, "notes_on_the_results": {"notes": ["Electrons, whose edge lies at the zone-boundary point k = (0, 0, 0.5): 140 mₑ at 13° from [10−1], 220 at 6° from [101] and 240 along b, with a harmonic mean of 190. Their density-of-states mass, with all bands and valleys, is 30.5 mₑ. At the edge's own wavevector, the next band of its spin lies 0.03 eV higher. Among the states within 0.1 eV of the edge, that vertical distance falls to zero.", "HSE06 puts the conduction bottom at zone-boundary point k = (0.5, 0, −0.5), so the electrons' masses may differ from these.", "The interpolation failed our checks on a uniform k-mesh of 144 points, so these masses are from one of 384, with any finer points near the band edges.", "The remaining notes are on the crystal's structure and ground state.", "The crystal lies 14 meV per atom above another structure of this formula, one from OQMD in space group C2/c."], "on_the_method": {"known_error": "We have no test on magnets or on bands as narrow as its electrons' and holes', whose masses depend strongly on the functional and the U, and whose real carriers often hop as small polarons."}}, "run_times": {"this_property": ["r²SCAN+U single point with band energies, 11 runs (28 atoms, 108 k-points, spin-polarised): from 52 s (bands at 14 k-points) to 4.6 min (bands at 320 k-points) on 16 vCPUs (AMD EPYC), summing to 34 min.", "BoltzTraP2, band interpolation and Boltzmann transport, 2 runs (28 atoms, 16 bands): 6 s (225 irreducible k-points) and 15 s (913 irreducible k-points) on 4 vCPUs (AMD EPYC).", "Together these used 9.0 vCPU-hours."]}}